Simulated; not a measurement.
{"formula": "CuS", "space_group": "P6_3/mmc", "property": "the optical frequencies, with the atoms that move in each", "method": {"name": "lattice dynamics at Γ, starting from the crystal as relaxed in OFR2", "program": "VASP 6.6.1", "run_in": "OFR2", "as_run": ["VASP calculated the vibrations at Γ from displacements in OFR2, for the relaxed crystal."], "in_general": "The harmonic frequencies at the zone centre of the primitive cell are calculated in the ground state's own method and magnetic order, for a metal or an insulator. They leave out the longitudinal shift, anharmonicity and the rest of the zone, so they can't show that a crystal is stable. Against 15 or more crystals' measurements, r²SCAN's and HSE06's highest frequency was typically 2 or 3% off, more if soft. Our DFT code gives the force constants, or VASP the forces on displaced atoms, from which our own scripts take them. The scripts impose the crystal's symmetry and the acoustic sum rule, and find the modes."}, "notes": ["VASP calculated the vibrations at Γ from displacements in OFR2, for the relaxed crystal."], "caution": "Some of these results are doubtful; see the notes after them.", "structure": {"cell": {"a": 3.755, "c": 16.263}, "sites": [["Cu", "2c", "1/3", "2/3", 0.25], ["Cu", "4f", "1/3", "2/3", 0.6072], ["S", "2d", "1/3", "2/3", 0.75], ["S", "4e", 0, 0, 0.065]], "relaxed_in": "OFR2", "starting_structure": "a measured one from the Crystallography Open Database"}, "values": {"lowest_optical_vibration_at_Γ_in_cm⁻¹": -25, "highest_vibration_at_Γ_without_the_longitudinal_shift_in_cm⁻¹": 435}, "notes_on_the_results": {"notes": ["Optical vibrations at Γ in cm⁻¹, each with the element that has the largest share of its kinetic energy: 25i (×2, 68% Cu), 24i (92% Cu), 23i (×2, 69% Cu), 20i (99% Cu), 24 (×2, 68% Cu), 62 (×2, 76% Cu), 63 (×2, 77% Cu), 104 (87% Cu), 117 (76% Cu), 150 (100% Cu), 199 (65% S), 213 (76% S), 248 (×2, 68% S), 249 (×2, 68% S), 268 (×2, 77% S), 269 (×2, 77% S), 273 (85% S), 284 (94% S), 363 (×2, 67% S), 364 (×2, 67% S), 432 (100% S), 435 (100% S).", "The lowest frequency is too near zero to tell whether the crystal would distort, since for such a vibration a real one under 37 cm⁻¹ can't be told from an imaginary one.", "By site, the lowest vibration's kinetic energy is 62% Cu1 and 30% S1.", "With an imaginary vibration, no element's frequency in step with its copies is given, nor the root mean square of all."], "on_the_method": {"caveats": ["The lowest frequency is too near zero to tell whether the crystal would distort, since for such a vibration a real one under 37 cm⁻¹ can't be told from an imaginary one."]}}, "run_times": {"this_calculation": ["VASP, OFR2 forces in one displaced cell for Γ phonons, 12 runs (12 atoms, 507 k-points): 2.5 to 8.8 min each on 16 vCPUs, summing to 63 min."]}}